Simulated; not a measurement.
{"formula": "Y3Mg3RhPtCu", "space_group": "P-6", "property": "orbital make-up of the electronic states", "method": {"name": "r²SCAN, with Löwdin's projections of the states", "program": "our DFT code", "known_error": "In our tests on 61 crystals, our DFT code and VASP agreed within 0.05 eV on a centre and 1 point on a share nine times in ten, but another choice of orbitals often changes a share by 10 to 60% of itself, and typically moves a centre by 0.1 eV, or by 0.3 for an early metal's d and 0.7 for a metal's p."}, "notes": ["Our DFT code projects the states on free atoms' orbitals, made orthogonal by Löwdin's method, and our own script averages over energy, so counts and shares are approximate.", "A shell's centre is the mean energy of the middle 80% of its filled states, over all its element's atoms, and its marks are the means around their 10% and 90% points. Its count includes its share of the bonds, so a formally empty shell has one too.", "Energies are from the Fermi level, and states are counted down to −12 eV, or −17 for Y 4d. A shell may have gaps between its marks, so its centre is a mean and needn't be a level. Weight in a distant band can pull a mark far out, and the centre too.", "Densities of states are of both spins, and are converged to about 5%, except beside narrow peaks and in dips. Those at the Fermi level are averaged over about 0.1 eV, so beside a steep edge they take in its tail.", "The rest of the states lies in shells that aren't named, such as most elements' outer s, or in no orbital, as between the atoms. Most metals' empty p shells aren't projected on, so their neighbours' counts and shares take in part of that weight.", "The d shell of Y is wide enough to take in part of the neighbours' states, so its weight in the filled states and at the Fermi level can be too high.", "These states are calculated without spin–orbit coupling, which would split Pt 5d."], "values": {"filled_shells": {"Y 4d": {"electrons_per_atom": 2.2, "centre_eV": -2.17, "lower_mark_eV": -4.2, "upper_mark_eV": -0.2}, "Rh 4d": {"electrons_per_atom": 8.6, "centre_eV": -2.36, "lower_mark_eV": -3.1, "upper_mark_eV": -1.5}, "Pt 5d": {"electrons_per_atom": 9.1, "centre_eV": -3.53, "lower_mark_eV": -4.1, "upper_mark_eV": -2.5}, "Cu 3d": {"electrons_per_atom": 9.8, "centre_eV": -3.28, "lower_mark_eV": -3.6, "upper_mark_eV": -2.9}}, "states_at_the_fermi_level_per_eV_per_atom": 0.76, "mean_states_per_eV_per_atom_in_ranges_from_the_fermi_level": {"−1.5 to 0 eV": 0.48, "−0.3 to 0 eV": 0.62, "0 to 0.3 eV": 0.74, "0 to 1.5 eV": 0.59}, "shares_at_the_fermi_level_percent": {"Y 4d": 56, "Rh 4d": 5, "Pt 5d": 2, "Cu 3d": 1, "the rest": 35}, "states_at_the_fermi_level_per_eV_per_atom_of_its_element": {"Y 4d": 1.28, "Rh 4d": 0.37, "Pt 5d": 0.15, "Cu 3d": 0.097}}, "structure": {"cell": {"a": 7.417, "c": 3.955}, "sites": [["Y", "3j", 0.0799, 0.3278, 0], ["Mg", "3k", 0.4234, 0.3344, 0.5], ["Rh", "1b", 0, 0, 0.5], ["Pt", "1d", "1/3", "2/3", 0.5], ["Cu", "1e", "2/3", "1/3", 0]], "relaxed_in": "r²SCAN", "starting_structure": "a calculated one from the Open Quantum Materials Database"}, "ground_state": {"method": "r²SCAN", "program": "our DFT code", "energy_above_hull_meV_per_atom": 1, "magnetic_order": "none"}, "notes_on_the_results": {"notes": ["Within 1.5 eV of the Fermi level the density of states, per eV and atom and averaged over about 0.1 eV, is highest (0.76) at the Fermi level. Within 1.5 eV of the Fermi level it is lowest (0.22) at −0.85 eV."]}, "run_times": {"this_property": ["Our DFT code, r²SCAN single point with density of states (9 atoms, 324 k-points, 1,700-point k-mesh for the density of states): 27 s on 16 vCPUs (AMD EPYC)."]}}